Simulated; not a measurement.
{"formula": "Li2FeSiO4", "space_group": "Pmn2_1", "property": "band gap", "method": {"name": "HSE06, without phonons or spin–orbit coupling", "program": "dft", "known_error": "In our tests on 44 magnetic insulators of 3d metals, HSE06 missed the measured gap, mostly an edge of absorption, by 0.7 eV on average, and was usually too wide."}, "notes": ["Whether the gap is direct is judged in the zone of the magnetic cell, which is twice as large as the crystal's primitive cell and folds its bands.", "Excitations within a partly filled d shell can absorb light far below this gap.", "The remaining notes are on the crystal's structure and ground state.", "r²SCAN+U can choose the wrong magnetic order, or give one to a crystal that really has none."], "caution": "The crystal's structure or ground state is in some doubt; see the notes after the results.", "structure": {"cell": {"a": 6.282, "b": 5.305, "c": 4.926}, "sites": [["Li", "4b", 0.25, 0.1689, 0], ["Fe", "2a", 0, 0.3211, 0.493], ["Si", "2a", 0, 0.6695, 0.0091], ["O", "2a", 0, 0.3737, 0.9115], ["O", "2a", 0, 0.6795, 0.3406], ["O", "4b", 0.2136, 0.8144, 0.898]], "relaxed_in": "r²SCAN+U (U = 2.5 eV on Fe)", "starting_structure": "a measured one from the Crystallography Open Database"}, "values": {"band_gap_eV": 3.72, "gap_type": "direct", "least_direct_gap_eV": 3.72, "sizes_of_the_largest_moments_within_atomic_spheres_μB": {"Fe": 3.34}}, "ground_state": {"method": "r²SCAN+U", "program": "dft", "energy_above_hull_meV_per_atom": 0, "band_gap_eV": 3.08, "magnetic_order": "antiferromagnetic"}, "notes_on_the_results": {"notes": ["The remaining notes are on the crystal's structure and ground state.", "The lowest calculated mixture of competing phases rests on the fitted energy of Fe, with which that metal's compounds are usually off by 0.1 eV for each of its atoms, and seldom by over 0.3. Alloys and other metal-rich compounds of Fe are left out in r²SCAN+U, and one of them might lower the mixture."]}, "run_times": {"this_property": ["HSE06 single point (32 atoms, 16 k-points, spin-polarised): 32 s on 16 vCPUs (AMD EPYC)."]}}